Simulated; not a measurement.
{"formula": "CsAlH", "space_group": "R-3m", "property": "relaxed structure and formation energy", "method": {"name": "r²SCAN+rVV10", "program": "dft"}, "notes": ["The hull is built from a list of measured and predicted phases of these elements, in the same method. Most of those were relaxed by a learned potential and then loosely by DFT, which in a few left the potential's cell as it was.", "The formation energy leaves out zero-point energy, which matters with so much hydrogen.", "The formation energy is relative to bcc Cs, fcc Al and H₂ molecules.", "Our list of phases has no other structure of this formula, so none was compared."], "caution": "Some of these results are doubtful; see the notes after them.", "structure": {"cell": {"a": 4.938, "c": 22.882}, "sites": [["Cs", "6c", 0, 0, 0.1044], ["Al", "6c", 0, 0, 0.324], ["H", "6c", 0, 0, 0.2492]], "relaxed_in": "r²SCAN+rVV10", "before_relaxation": {"source": "a guess, made by putting other elements into a known structure and scaling its cell", "space_group": "R-3m", "cell": {"a": 5.081, "c": 22.183}, "sites": [["Cs", "6c", 0, 0, 0.1018], ["Al", "6c", 0, 0, 0.3251], ["H", "6c", 0, 0, 0.2417]]}}, "values": {"formation_energy_eV_per_atom": -0.15, "energy_above_hull_meV_per_atom": 62, "cohesive_energy_eV_per_atom": 2.44, "band_gap_eV": 0.12, "gap_is_direct": false, "least_direct_gap_eV": 0.18, "density_g_per_cm3": 3.32, "volume_Å3_per_atom": 26.84, "magnetic_order": "none", "dimensions_of_bonding": 3, "is_polar": false, "nearest_neighbours_Å": {"Al–H": 1.71, "Cs–H": 2.89}, "neighbours": {"Cs": "4 H (3 at 2.89 and 1 at 3.31 Å) and 6 Al (3 at 3.59 and 3 at 3.86 Å)", "Al": "1 H at 1.71 Å, 3 Al at 2.88 Å and 6 Cs (3 at 3.59 and 3 at 3.86 Å)", "H": "1 Al at 1.71 Å and 4 Cs (3 at 2.89 and 1 at 3.31 Å) [HAlCs₄ trigonal bipyramid]"}, "lowest_mixture_of_other_formulas": [{"formula": "Cs2AlH5", "space_group": "Pmn2_1", "share_of_atoms": 0.485, "formation_energy_eV_per_atom": -0.355, "structure_is_by_analogy": true}, {"formula": "Cs2Al3", "space_group": "I4/mmm", "share_of_atoms": 0.455, "formation_energy_eV_per_atom": -0.048, "structure_is_by_analogy": true}, {"formula": "CsH", "space_group": "Pm-3m", "share_of_atoms": 0.061, "formation_energy_eV_per_atom": -0.3, "structure_is_from": "the Materials Project"}], "energy_above_that_mixture_meV_per_atom": 62}, "notes_on_the_results": {"notes": ["DFT reaches this structure both by itself and after a learned potential has taken the relaxation's first steps. No distortion of lower symmetry was looked for, except any that an order of spins or orbitals brings, so the crystal may be unstable against one.", "With a gap as narrow as this crystal's, r²SCAN+rVV10 can put the wrong valley lowest, as it does in Ge.", "The strongest bonds, judged by their lengths, form a three-dimensional network, which would be layers without the Cs–H bonds of 3.31 Å or more.", "The CsH in the mixture lies 7 meV per atom below a measured form, which is in space group Fm-3m (COD 9008622).", "No moments survive from a start with parallel spins.", "The band gap is indirect, from Γ to the zone-boundary point k = (0, 0, 1.5). The least direct gap lies at the zone-boundary point k = (0, 0, 1.5). Here k is in the reciprocal axes of the conventional cell.", "In r²SCAN+rVV10, a gap as narrow as this crystal's is often half the real one, or less."], "on_the_method": {"known_error": "On compounds with a large volume per atom in our tests, it missed measured formation enthalpies by 0.06 eV per atom and volumes by 1.7% on average. Its competing phases and elements may have used any of our builds. Put on one zero, their energies agreed within 0.13 meV per atom in nine of ten, but about one magnetic run in fifty ended in another state."}}, "run_times": {"relaxation_and_ground_state": ["The learned potential PET-MAD, first guess at the structure, which DFT may not use (6 atoms): 15 s on 4 vCPUs (AMD EPYC).", "r²SCAN+rVV10 single point, 5 runs (6 atoms): from 6 s (256 k-points) to 13 s (64 k-points, spin-polarised) on 4 vCPUs, summing to 43 s.", "r²SCAN+rVV10 relaxation, 2 runs (6 atoms): 9 s (64 k-points, 5 steps) and 10 s (108 k-points, 6 steps) on 4 vCPUs (Intel Xeon).", "r²SCAN+rVV10 single point with band energies, 2 runs (6 atoms, 196 k-points): 6 s (bands at 6 k-points) and 15 s (bands at 98 k-points) on 4 vCPUs (Intel Xeon).", "Together these used 6.5 vCPU-minutes."]}}